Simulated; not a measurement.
{"formula": "Nb3Sn", "space_group": "Pm-3n", "property": "surface energy and work function", "of": {"face": "(1 0 0)", "terminations": ["Nb, with Nb2Sn at 1.33 Å beneath it as cut", "Nb2Sn, with Nb at 1.33 Å beneath it as cut"]}, "method": {"name": "r²SCAN on a slab", "program": "dft", "known_error": "In our r²SCAN tests on four faces of Fe and Ni, work functions were 0.25 to 1.0 eV too low, and Fe's mean surface energy matched measurement; other magnets' are untested."}, "notes": ["The slab was started in the crystal's magnetic order, and no other was tried at the face.", "The surface stress is rough: in our test on one face of a metal, it went from 0.8 to 1.9 N/m with the mesh and the thickness.", "The cut breaks 32.0 Nb–Nb (2.65 to 3.25 Å) and 21.3 Nb–Sn (2.97 Å) bonds per nm², for the two new faces together.", "The slab's two sides differ, so its energy and stress are their means, and any pair of numbers is in the order of the terminations.", "The slab is bare and stoichiometric. A learned potential (PET-OMat) chose its cut and starting positions, from which r²SCAN relaxed it, with its middle held. A reconstruction may have been missed, and no other thickness was tried.", "The values leave out spin–orbit coupling."], "caution": "The crystal's structure or ground state is in some doubt; see the notes after the results.", "values": {"mean_surface_energy_J_per_m2": 2.1, "work_function_eV": [3.63, 4.18], "mean_tensile_surface_stress_averaged_over_directions_N_per_m": 2.6, "outer_atoms_move_out_from_slab_middle_A": [{"Nb": -0.15}, {"Nb": -0.15, "Sn": 0.1}]}, "structure": {"cell": {"a": 5.304}, "sites": [["Nb", "6c", 0.25, 0, 0.5], ["Sn", "2a", 0, 0, 0]], "relaxed_in": "r²SCAN", "starting_structure": "a measured one from the Crystallography Open Database", "slab": {"atoms": 16, "thickness_A": 10.6, "surface_cell": {"a": 5.3, "b": 5.3, "gamma": 90.0}}}, "ground_state": {"method": "r²SCAN", "program": "dft", "energy_above_hull_meV_per_atom": 0, "magnetic_order": "ferromagnetic", "kind_of_order_is_decided_in_this_method": false}, "notes_on_the_results": {"notes": ["Another cut of this face gives 2.05 J/m².", "The remaining notes are on the crystal's structure and ground state.", "The magnetic order is undecided, since the lowest states are too close to rank with confidence. DFT often gives a metal weak moments that the real one lacks, so this one's may not be real."]}, "run_times": {"this_property": ["The learned potential PET-OMat, first guess at the structure, which DFT may not use (8 atoms): 8 s on 4 vCPUs (Intel Xeon).", "The learned potential PET-OMat, screening and relaxations of candidate slabs, 3 runs (at most 96 atoms): from 38 s (1 face) to 73 s (8 faces) on 16 vCPUs, summing to 2.5 min.", "r²SCAN relaxation in a fixed cell, 8 runs (spin-polarised, cell with vacuum): from 10 min (24 atoms, 35 k-points, 5 steps) to 24 min (16 atoms, 49 k-points, 7 steps) on 16 vCPUs, summing to 2.1 h.", "r²SCAN single point, 10 runs: from 90 s (24 atoms, 88 k-points, cell with vacuum) to 26 min (16 atoms, 121 k-points, spin-polarised, cell with vacuum) on 16 vCPUs, summing to 76 min.", "r²SCAN single point, 6 runs (8 atoms): from 1.7 min (1,584 k-points) to 12 min (1,584 k-points, spin-polarised) on 4 vCPUs (Intel Xeon), summing to 34 min.", "Together these used 56 vCPU-hours.", "These runs were for 5 cuts of its faces together."]}}